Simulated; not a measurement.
{"formula": "ScNi2Sb2", "space_group": "P4/nmm", "property": "relaxed structure and formation energy", "method": {"name": "r²SCAN", "program": "dft", "known_error": "On compounds other than oxides and halides in our tests, it missed measured formation enthalpies by 0.06 eV per atom and volumes by 1.6% on average."}, "notes": ["The values with spin–orbit coupling rest on a further run, with no atom moved. All the others leave it out.", "The hull is built from a list of measured and predicted phases of these elements, in the same method. Most of those were relaxed by a learned potential and then loosely by DFT, which in a few left the potential's cell as it was.", "In our tests the cohesive energies of 22 transition metals missed by 0.4 eV per atom on average, and a compound carries its elements' errors in proportion.", "The states at the Fermi level are averaged over about 0.1 eV.", "A label such as Ni1 counts that element's sites, in the structure's order.", "Our list of phases has no other structure of this formula, so none was compared."], "caution": "Some of these results are doubtful; see the notes after them.", "structure": {"origin_choice": 2, "cell": {"a": 4.243, "c": 10.39}, "sites": [["Sc", "2c", 0.25, 0.25, 0.1975], ["Ni", "2a", 0.75, 0.25, 0], ["Ni", "2c", 0.25, 0.25, 0.6339], ["Sb", "2b", 0.75, 0.25, 0.5], ["Sb", "2c", 0.25, 0.25, 0.8679]], "relaxed_in": "r²SCAN", "before_relaxation": {"source": "a guess, made by putting other elements into a known structure and scaling its cell", "space_group": "P4/nmm", "origin_choice": 2, "cell": {"a": 4.356, "c": 9.659}, "sites": [["Sc", "2c", 0.25, 0.25, 0.2473], ["Ni", "2a", 0.75, 0.25, 0], ["Ni", "2c", 0.25, 0.25, 0.6146], ["Sb", "2b", 0.75, 0.25, 0.5], ["Sb", "2c", 0.25, 0.25, 0.8721]]}}, "values": {"formation_energy_eV_per_atom": -0.412, "energy_above_hull_meV_per_atom": 281, "cohesive_energy_eV_per_atom": 4.1, "band_gap_eV": 0.0, "states_at_fermi_level_per_eV_per_atom": 0.48, "unenhanced_sommerfeld_coefficient_mJ_per_K2_per_mol_of_atoms": 1.13, "density_g_per_cm3": 7.2, "volume_Å3_per_atom": 18.71, "magnetic_order": "none", "formation_energy_with_spin_orbit_eV_per_atom": -0.409, "band_gap_with_spin_orbit_eV": 0.0, "states_at_fermi_level_with_spin_orbit_per_eV_per_atom": 0.48, "dimensions_of_bonding": 3, "is_polar": false, "nearest_neighbours_Å": {"Ni–Sb": 2.43, "Sc–Ni": 2.95}, "neighbours": {"Sc": "8 Ni (4 at 2.95 and 4 at 3.47 Å) and 9 Sb (4 at 3.08, 1 at 3.42 and 4 at 3.79 Å)", "Ni1": "4 Sb at 2.53 Å, 4 Sc at 2.95 Å and 4 Ni at 3.00 Å [distorted cuboctahedron]", "Ni2": "5 Sb (1 at 2.43 and 4 at 2.54 Å) and 4 Sc at 3.47 Å", "Sb1": "4 Ni at 2.54 Å, 4 Sb at 3.00 Å and 4 Sc at 3.79 Å", "Sb2": "5 Ni (1 at 2.43 and 4 at 2.53 Å) and 4 Sc at 3.08 Å"}, "lowest_mixture_of_other_formulas": [{"formula": "ScNiSb", "space_group": "F-43m", "share_of_atoms": 0.6, "formation_energy_eV_per_atom": -0.986, "structure_is_from": "the Materials Project"}, {"formula": "NiSb", "space_group": "P6_3/mmc", "share_of_atoms": 0.4, "formation_energy_eV_per_atom": -0.255, "structure_is_from": "the Materials Project"}], "energy_above_that_mixture_meV_per_atom": 281}, "notes_on_the_results": {"notes": ["DFT reaches this structure both by itself and after a learned potential has taken the relaxation's first steps. No distortion of lower symmetry was looked for, except any that an order of spins or orbitals brings, so the crystal may be unstable against one.", "The crystal's relaxation moved far from the starting structure.", "The formation energy is relative to hcp Sc (ferromagnetic in r²SCAN, unlike the real metal; the moments lower it by about 40 meV per atom), ferromagnetic fcc Ni and rhombohedral Sb.", "No lower state came from starting with parallel or opposed spins."]}, "run_times": {"relaxation_and_ground_state": ["The learned potential PET-OMat, first guess at the structure, which DFT may not use (10 atoms): 16 s on 4 vCPUs (AMD EPYC).", "r²SCAN single point, 10 runs (10 atoms): from 7 s (196 k-points, light settings) to 6.2 min (196 k-points, spin-polarised, light settings) on 4 vCPUs, summing to 9.0 min.", "r²SCAN single point, 3 runs (20 atoms, spin-polarised, light settings): from 33 s (98 k-points) to 76 s (108 k-points) on 16 vCPUs, summing to 2.6 min.", "r²SCAN relaxation, 3 runs (10 atoms): from 14 s (100 k-points, 3 steps) to 2.7 min (72 k-points, 9 steps) on 4 vCPUs, summing to 3.4 min.", "r²SCAN single point with band energies (10 atoms, 256 k-points, bands at 126 k-points): 23 s on 16 vCPUs (Intel Xeon).", "r²SCAN single point with density of states (10 atoms, 147 k-points, 1,176-point k-mesh for the density of states): 15 s on 4 vCPUs (AMD EPYC).", "r²SCAN+SOC single point with density of states (10 atoms, 147 k-points, 1,176-point k-mesh for the density of states): 2.5 min on 16 vCPUs (AMD EPYC).", "Together these used 2.3 vCPU-hours."]}}